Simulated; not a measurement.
{"formula": "La2OSeF2", "space_group": "P6_3/m", "property": "elastic stiffness", "method": {"name": "r²SCAN, from the stresses under strains of about 1% with the atoms relaxed, at 0 K", "program": "dft", "known_error": "In our tests of r²SCAN on semiconductors and insulators without moments, the bulk modulus was typically 6% from the measured one (167 crystals), and the shear modulus 4%, mostly too high (57)."}, "notes": ["The constants are the independent ones, in Voigt's notation, with x along a and y in the plane of a and b.", "The first three moduli are a polycrystal's, as Hill's means of Reuss's and Voigt's bounds, and they give the sound speeds and the Debye temperature. The hydrostatic bulk modulus is a single crystal's, in the limit of zero pressure. The minimum conductivity is Cahill's estimate of what vibrations alone would carry in the same solid fully disordered, at high temperature, and isn't the crystal's.", "An elastically stable crystal can still have unstable vibrations.", "The remaining notes are on the crystal's structure and ground state.", "The gap in r²SCAN is typically 20 to 30% too narrow, by our tests."], "structure": {"cell": {"a": 14.088, "c": 3.992}, "sites": [["La", "6h", 0.0536, 0.2894, 0.25], ["La", "6h", 0.1195, 0.6035, 0.25], ["O", "6h", 0.4286, 0.0156, 0.25], ["Se", "6h", 0.4852, 0.282, 0.25], ["F", "6h", 0.068, 0.752, 0.25], ["F", "6h", 0.2114, 0.1098, 0.25]], "relaxed_in": "r²SCAN", "starting_structure": "a calculated one from the Open Quantum Materials Database"}, "values": {"bulk_modulus_GPa": 81.1, "shear_modulus_GPa": 41.0, "young_modulus_GPa": 105, "poisson_ratio": 0.28, "elastically_stable": true, "elastic_constants_GPa": {"C11": 123, "C12": 52.1, "C13": 54.2, "C33": 171, "C44": 43.0}, "density_g_per_cm3": 5.97, "hydrostatic_bulk_modulus_GPa": 80.1, "bulk_modulus_bounds_GPa": [80.1, 82.1], "shear_modulus_bounds_GPa": [40.6, 41.4], "universal_anisotropy_index": 0.13, "bulk_over_shear_modulus": 1.98, "young_moduli_along_x_y_z_GPa": [94.3, 94.3, 138], "linear_compressibilities_along_x_y_z_per_TPa": [4.86, 4.86, 2.76], "longitudinal_sound_speed_km_per_s": 4.77, "transverse_sound_speed_km_per_s": 2.62, "mean_sound_speed_km_per_s": 2.92, "debye_temperature_K": 326, "minimum_lattice_thermal_conductivity_W_per_m_K": 0.78}, "ground_state": {"method": "r²SCAN", "program": "dft", "energy_above_hull_meV_per_atom": 0, "magnetic_order": "none"}, "run_times": {"this_property": ["r²SCAN relaxation in a fixed cell for the elastic constants, 5 runs (36 atoms, 32 k-points): from 23 s (1 step) to 85 s (5 steps) on 16 vCPUs (Intel Xeon), summing to 5.0 min."]}}